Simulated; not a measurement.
{"material": "amorphous Ga₂Zr₂O₇ on 4H-SiC", "family": "amorphous insulators on GaN and silicon carbide", "design": {"channel": "4H-SiC", "host": "Zr", "guest": "Ga", "share": 0.5, "nitrogen": 0}, "what": "one cell of amorphous Ga₂Zr₂O₇", "formula": "Ga20Zr20O70", "method": "Quenched from the melt with the learned potential PET-MAD, which also gave the vibrations, and relaxed with its cell in r²SCAN (our DFT code). The gap with vibrations is from one snapshot, so its difference from the gap at rest is noisy. A gap is at Γ. It passes over one filled level for every 20 anions, and up to as many empty ones that are spread over fewer than ten atoms. The optical permittivity is from r²SCAN in VASP.", "check_against_measurements": {"summary": "Barriers for holes were compared with 18 photoemission values from three groups, mostly of simple oxides on GaN. A change of insulator within one group's values was 0.63 eV off, against 1.03 eV for predicting no change, but among the metal oxides alone it was hardly better than predicting no change. Barriers for electrons failed the same check (1.6 eV off, no better than no change), and oxynitrides, the interface's own dipole and the other properties are unchecked.", "properties": {"barrier for holes": {"bar": "missed, with an error in a change of 0.63 eV, where 0.5 was allowed and predicting no change gives 1.03", "least_change_taken_as_resolved": "0.65 eV"}}, "failed": {"barrier for electrons": "an error in a change of 1.63 eV, against a bar of 0.50 and 1.60 for predicting no change"}}, "known_limit": "Against 12 measured cases on GaN and SiC, ten of this method's conduction edges were within about 0.8 eV, as often high as low. MgO's was about 3 eV too low, and that of an oxide of Al and Ti 1.5 eV too high. So a change in the barrier for electrons between insulators was no better than predicting none.", "caveats": ["By our own rule, a cell is partly crystallised if its cations' strongest Bragg peak is over half a perfect crystal's. Glassy ones have 0.15 to 0.4 of it, and some lie between.", "The hybrid's gaps of these glasses can miss those of real films by about 2 eV either way. Silica's is 9.9 eV against a measured 8.9 (Afanas'ev and Stesmans, 2000), and MgO's barriers on GaN are 2.3 eV for holes and 0.1 for electrons, against a measured 1.2 and 2.8 (Supardan and colleagues, 2019)."], "quench_ps": 13.8, "partly_crystallised": false, "density_g_cm3": 5.117, "optical_permittivity_zz": 4.055, "gap_ev": {"r2scan": 4.003, "hse06": 5.088, "dielectric_dependent_pbe0": 5.799, "dielectric_dependent_pbe0_with_vibrations": 5.631}, "cations": {"Ga": {"anions_around": 4.5, "median_bond_angstrom": 1.885}, "Zr": {"anions_around": 6.2, "median_bond_angstrom": 2.119}}, "largest_force_left_ev_angstrom": 0.028, "structure_from_learned_potential": {"lattice_angstrom": [[11.199, 0.0, 0.0], [0.0, 11.199, 0.0], [0.0, 0.0, 11.199]], "sites_fractional": [["Ga", 0.9519, 0.1092, 0.1134], ["O", 0.5757, 0.7763, 0.1496], ["O", 0.5947, 0.1086, 0.0757], ["Ga", 0.7716, 0.4195, 0.2791], ["O", 0.4509, 0.381, 0.7786], ["O", 0.5308, 0.3628, 0.0706], ["O", 0.4517, 0.5402, 0.981], ["Zr", 0.9926, 0.4712, 0.48], ["O", 0.5041, 0.0581, 0.5051], ["O", 0.0601, 0.1221, 0.5443], ["O", 0.7436, 0.2919, 0.1811], ["O", 0.0512, 0.4504, 0.0678], ["O", 0.8341, 0.719, 0.1771], ["O", 0.7606, 0.4526, 0.9027], ["Zr", 0.2694, 0.07, 0.0928], ["Ga", 0.0514, 0.0314, 0.8724], ["Zr", 0.5766, 0.8917, 0.4343], ["O", 0.9519, 0.6467, 0.9653], ["Ga", 0.9742, 0.5958, 0.1404], ["Zr", 0.3922, 0.7798, 0.1816], ["O", 0.3436, 0.6, 0.6971], ["Ga", 0.6825, 0.6772, 0.2311], ["Ga", 0.9783, 0.7767, 0.5198], ["O", 0.3082, 0.2051, 0.9572], ["Zr", 0.64, 0.7774, 0.7726], ["O", 0.2139, 0.5103, 0.864], ["O", 0.9939, 0.8792, 0.6541], ["O", 0.482, 0.7973, 0.8744], ["O", 0.9783, 0.3547, 0.8857], ["Zr", 0.3743, 0.649, 0.8682], ["Zr", 0.1279, 0.3708, 0.2252], ["O", 0.6507, 0.4993, 0.5785], ["O", 0.5974, 0.7877, 0.5905], ["O", 0.9838, 0.264, 0.1592], ["Ga", 0.5975, 0.9515, 0.1403], ["Ga", 0.1785, 0.1432, 0.6571], ["O", 0.7529, 0.729, 0.9054], ["Zr", 0.7159, 0.6478, 0.5148], ["O", 0.8391, 0.4934, 0.1434], ["O", 0.5017, 0.242, 0.2989], ["O", 0.2503, 0.9407, 0.9576], ["Zr", 0.5794, 0.4355, 0.8978], ["Ga", 0.4088, 0.463, 0.1223], ["O", 0.2952, 0.7236, 0.0297], ["O", 0.4976, 0.0413, 0.8544], ["Ga", 0.1221, 0.8071, 0.2645], ["Ga", 0.3701, 0.0027, 0.5834], ["Zr", 0.4277, 0.2062, 0.8253], ["Zr", 0.8578, 0.5888, 0.828], ["O", 0.6108, 0.2453, 0.8664], ["Ga", 0.9809, 0.2757, 0.7437], ["O", 0.9354, 0.1142, 0.7724], ["O", 0.8997, 0.9624, 0.1621], ["Zr", 0.8631, 0.8165, 0.0298], ["Zr", 0.8597, 0.9973, 0.6429], ["Ga", 0.1734, 0.8646, 0.6658], ["O", 0.8226, 0.8747, 0.5034], ["Zr", 0.1646, 0.3652, 0.9373], ["O", 0.2102, 0.1822, 0.2237], ["O", 0.8206, 0.1004, 0.4963], ["O", 0.0121, 0.857, 0.3749], ["O", 0.7257, 0.9592, 0.7621], ["O", 0.901, 0.6314, 0.4833], ["O", 0.1962, 0.9537, 0.2305], ["O", 0.6786, 0.7591, 0.3731], ["O", 0.346, 0.1417, 0.6766], ["O", 0.2846, 0.1862, 0.4529], ["O", 0.7778, 0.6828, 0.6892], ["O", 0.1886, 0.7455, 0.8118], ["O", 0.0615, 0.7491, 0.1225], ["O", 0.0367, 0.5232, 0.2943], ["O", 0.673, 0.9812, 0.2936], ["Zr", 0.1566, 0.0774, 0.3749], ["O", 0.6837, 0.5441, 0.3292], ["O", 0.7134, 0.9294, 0.0142], ["Zr", 0.4783, 0.4992, 0.6177], ["Zr", 0.1599, 0.5903, 0.6962], ["O", 0.8636, 0.3647, 0.4], ["O", 0.263, 0.3947, 0.0951], ["O", 0.8347, 0.163, 0.9951], ["O", 0.2776, 0.4361, 0.3286], ["O", 0.0892, 0.3126, 0.4027], ["O", 0.1608, 0.011, 0.7546], ["O", 0.2509, 0.7118, 0.2938], ["O", 0.5595, 0.594, 0.788], ["O", 0.1484, 0.2696, 0.7604], ["O", 0.0889, 0.1064, 0.0144], ["O", 0.2276, 0.9635, 0.512], ["Ga", 0.3791, 0.9258, 0.8537], ["Ga", 0.2533, 0.3529, 0.4697], ["O", 0.4365, 0.5924, 0.2174], ["O", 0.9859, 0.5467, 0.7054], ["O", 0.4171, 0.3475, 0.5311], ["O", 0.4387, 0.8484, 0.3502], ["Ga", 0.1491, 0.7929, 0.9715], ["O", 0.935, 0.3293, 0.6004], ["Ga", 0.9378, 0.2205, 0.4634], ["Ga", 0.4538, 0.2086, 0.4439], ["Zr", 0.8745, 0.351, 0.0395], ["Ga", 0.5901, 0.2418, 0.1678], ["O", 0.9772, 0.1045, 0.33], ["O", 0.167, 0.4679, 0.5562], ["O", 0.4354, 0.5978, 0.4803], ["O", 0.0048, 0.8849, 0.9303], ["Ga", 0.3406, 0.586, 0.355], ["O", 0.3491, 0.8842, 0.6945], ["O", 0.1339, 0.7247, 0.5731], ["Zr", 0.6874, 0.0842, 0.9175], ["Zr", 0.8528, 0.9705, 0.3455], ["O", 0.4222, 0.9591, 0.1263]]}, "structure_after_r2scan": {"lattice_angstrom": [[11.219, 0.029, -0.081], [0.029, 11.239, 0.003], [-0.081, 0.003, 11.167]], "sites_fractional": [["Ga", 0.9519, 0.1082, 0.1106], ["O", 0.5741, 0.7748, 0.1492], ["O", 0.5933, 0.1064, 0.0789], ["Ga", 0.7704, 0.4178, 0.276], ["O", 0.4507, 0.3809, 0.781], ["O", 0.5273, 0.3601, 0.073], ["O", 0.4558, 0.5424, 0.9849], ["Zr", 0.9942, 0.4705, 0.4711], ["O", 0.5056, 0.0584, 0.5074], ["O", 0.069, 0.1294, 0.5414], ["O", 0.7443, 0.2933, 0.1735], ["O", 0.0513, 0.4491, 0.068], ["O", 0.8334, 0.7198, 0.1786], ["O", 0.7594, 0.4519, 0.9049], ["Zr", 0.2666, 0.0687, 0.0904], ["Ga", 0.0491, 0.0274, 0.8702], ["Zr", 0.5807, 0.8931, 0.4373], ["O", 0.9493, 0.6447, 0.9691], ["Ga", 0.9747, 0.5956, 0.1407], ["Zr", 0.3927, 0.7804, 0.1841], ["O", 0.3419, 0.5983, 0.6995], ["Ga", 0.6832, 0.6772, 0.2316], ["Ga", 0.9753, 0.7746, 0.5194], ["O", 0.3057, 0.2051, 0.957], ["Zr", 0.6373, 0.7757, 0.7734], ["O", 0.2142, 0.5106, 0.865], ["O", 0.993, 0.881, 0.6502], ["O", 0.479, 0.7977, 0.8716], ["O", 0.9766, 0.3536, 0.885], ["Zr", 0.3742, 0.649, 0.8707], ["Zr", 0.1317, 0.3684, 0.2223], ["O", 0.6499, 0.4983, 0.5797], ["O", 0.597, 0.7869, 0.5918], ["O", 0.9866, 0.2616, 0.1565], ["Ga", 0.5963, 0.9489, 0.1407], ["Ga", 0.1772, 0.1444, 0.6634], ["O", 0.7534, 0.7301, 0.9055], ["Zr", 0.715, 0.6447, 0.5154], ["O", 0.8408, 0.4928, 0.1437], ["O", 0.5275, 0.2535, 0.3125], ["O", 0.2489, 0.9388, 0.9562], ["Zr", 0.579, 0.4331, 0.9022], ["Ga", 0.4098, 0.4652, 0.1246], ["O", 0.295, 0.7226, 0.0308], ["O", 0.4933, 0.0417, 0.8555], ["Ga", 0.1216, 0.8108, 0.2656], ["Ga", 0.3684, 0.0055, 0.5787], ["Zr", 0.4247, 0.2067, 0.8264], ["Zr", 0.8558, 0.5879, 0.8295], ["O", 0.6075, 0.2436, 0.8707], ["Ga", 0.979, 0.2761, 0.7424], ["O", 0.9364, 0.1131, 0.767], ["O", 0.9012, 0.9628, 0.1618], ["Zr", 0.8634, 0.8158, 0.0311], ["Zr", 0.8538, 0.9942, 0.6437], ["Ga", 0.1737, 0.8662, 0.6596], ["O", 0.817, 0.8754, 0.502], ["Zr", 0.1644, 0.3665, 0.9366], ["O", 0.2125, 0.1856, 0.2176], ["O", 0.8237, 0.0996, 0.4981], ["O", 0.006, 0.8514, 0.373], ["O", 0.7222, 0.9595, 0.7643], ["O", 0.9, 0.6289, 0.4849], ["O", 0.1911, 0.958, 0.2309], ["O", 0.6738, 0.7553, 0.3747], ["O", 0.3435, 0.1425, 0.6751], ["O", 0.2941, 0.1878, 0.443], ["O", 0.7768, 0.6829, 0.6898], ["O", 0.1897, 0.7453, 0.811], ["O", 0.0618, 0.75, 0.123], ["O", 0.0382, 0.5235, 0.2939], ["O", 0.6748, 0.9782, 0.2936], ["Zr", 0.1587, 0.0854, 0.3737], ["O", 0.6858, 0.5428, 0.3282], ["O", 0.7115, 0.9281, 0.0157], ["Zr", 0.4782, 0.5001, 0.6208], ["Zr", 0.1588, 0.5909, 0.6966], ["O", 0.868, 0.3611, 0.3937], ["O", 0.2646, 0.398, 0.0945], ["O", 0.834, 0.1609, 0.9921], ["O", 0.2787, 0.4377, 0.3292], ["O", 0.0949, 0.3105, 0.3991], ["O", 0.1596, 0.0092, 0.754], ["O", 0.2519, 0.7161, 0.2951], ["O", 0.5587, 0.593, 0.7902], ["O", 0.1472, 0.2706, 0.764], ["O", 0.0875, 0.1019, 0.0124], ["O", 0.2264, 0.9647, 0.506], ["Ga", 0.3763, 0.9258, 0.8512], ["Ga", 0.2556, 0.3529, 0.4702], ["O", 0.4357, 0.594, 0.2207], ["O", 0.9872, 0.5492, 0.7137], ["O", 0.4173, 0.3481, 0.5352], ["O", 0.4419, 0.8532, 0.3507], ["Ga", 0.1492, 0.7922, 0.9707], ["O", 0.9374, 0.3306, 0.5974], ["Ga", 0.9391, 0.2193, 0.4643], ["Ga", 0.4602, 0.2114, 0.4466], ["Zr", 0.8754, 0.3502, 0.039], ["Ga", 0.5915, 0.2399, 0.1689], ["O", 0.9772, 0.105, 0.3307], ["O", 0.1649, 0.4677, 0.555], ["O", 0.4347, 0.5983, 0.4829], ["O", 0.0026, 0.882, 0.9284], ["Ga", 0.3388, 0.5878, 0.3566], ["O", 0.3473, 0.8871, 0.6903], ["O", 0.1323, 0.7248, 0.5717], ["Zr", 0.6845, 0.082, 0.9188], ["Zr", 0.8547, 0.9705, 0.3447], ["O", 0.4201, 0.9577, 0.1264]]}, "run_times": ["r²SCAN and HSE06 on the channel's crystal in our DFT code (8 atoms): 8 s on 16 vCPUs (Intel Xeon).", "melt, quench and vibrations of the glass with PET-MAD, 6 runs (110 atoms): 1,661 to 1,994 s each on 4 vCPUs (AMD EPYC).", "r²SCAN relaxation of the glass in our DFT code, 6 runs (110 atoms): 145 to 671 s each on 16 vCPUs (AMD EPYC, Intel Xeon).", "levels of the glass in our DFT code, once with HSE06 and twice with dielectric-dependent PBE0, 6 runs (110 atoms): 253 to 833 s each on 16 vCPUs (AMD EPYC, Intel Xeon).", "melt and quench of the insulator on the channel with PET-MAD, 10 runs (279 atoms): 617 to 3,251 s each on 16 vCPUs (AMD EPYC, Intel Xeon).", "r²SCAN relaxation of the stack in our DFT code, 10 runs (375 atoms): 192 to 665 s each on 16 vCPUs (AMD EPYC, Intel Xeon)."]}